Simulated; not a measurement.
{"formula": "PbS", "space_group": "Fm-3m", "property": "sound speeds, the Debye temperature, and rough estimates of the thermal conductivity", "method": {"name": "Christoffel's equation for sound, starting from the crystal as relaxed in vdW-DF3-opt2", "program": "VASP 6.6.1", "run_in": "vdW-DF3-opt2", "by_quantity": ["Debye temperature, longitudinal speed of sound, transverse speed of sound: vdW-DF3-opt2, from the elastic constants"], "in_general": "The elastic constants, from strained cells in the ground state's own method, give the speeds and the Debye temperature. Cahill's model gives the conductivity of a glass, and Slack's formula a rough one for the crystal, with no scattering calculated and the anharmonicity guessed from Poisson's ratio. In our test on 51 measured crystals, with r²SCAN's elastic constants, Slack's was typically off by a factor of 2.6, either way. The ground state's own program gives the stresses. Our own scripts fit the elastic constants to them, and apply the published formulas."}, "structure": {"cell": {"a": 5.954}, "sites": [["Pb", "4a", 0, 0, 0], ["S", "4b", 0.5, 0.5, 0.5]], "relaxed_in": "vdW-DF3-opt2", "starting_structure": "a measured one from the Crystallography Open Database"}, "values": {"longitudinal_sound_speed_of_a_polycrystal_in_km/s": 3.65, "shear_sound_speed_of_a_polycrystal_in_km/s": 2.06, "Debye_mean_of_the_sound_speeds_in_km/s": 2.2, "highest_sound_speed_in_any_direction_in_km/s": 4.36, "lowest_sound_speed_in_any_direction_in_km/s": 1.6, "acoustic_impedance_of_a_polycrystal_in_MRayl": 27.5, "Debye_temperature_from_the_elastic_constants_in_K": 220, "least_lattice_thermal_conductivity_at_300_K_by_Cahill's_model_in_W/(m_K)": 0.47, "lattice_thermal_conductivity_at_300_K_by_Slack's_formula_in_W/(m_K)": 10.2}, "notes_on_the_results": {"notes": ["Sound, from the elastic constants by VASP's vdW-DF3-opt2: in a polycrystal 3.65 km/s lengthwise and 2.06 in shear, from a bulk modulus of 57.7 GPa, a shear modulus of 32.0 GPa and a density of 7.53 g/cm³. Its acoustic impedance is 27.5 MRayl.", "The three waves' speeds in km/s are 4.36, 1.60 and 1.60 along a. Over all directions they range from 1.60 to 4.36.", "Debye temperature: 220 K, from a mean speed of 2.20 km/s, which is over the single crystal's directions and weights the slowest waves most.", "Cahill's model gives 0.47 W/(m K) at 300 K for the conductivity that its lattice would have as a glass, which is roughly the least that it could have.", "Slack's formula gives 10 W/(m K) at 300 K, for 2 atoms in the primitive cell and a Grüneisen parameter of 1.58, which is only guessed from Poisson's ratio, 0.27. No scattering of phonons was calculated."]}, "run_times": {"this_calculation": ["The learned potential PET-OMat, finite-difference Hessian to precondition DFT's relaxation, 2 runs (2 atoms): 1 s each on 4 vCPUs (AMD EPYC).", "VASP, vdW-DF3-opt2 relaxation in a fixed cell for the elastic constants, 2 runs (2 atoms, 1,024 k-points, 1 step): 28 to 33 s each on 16 vCPUs (AMD EPYC).", "Together these used 16 vCPU-minutes."]}}